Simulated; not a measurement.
{"formula": "ScNi", "space_group": "Pm-3m", "property": "relaxed structure and ground state", "method": {"name": "PBE0", "program": "dft", "in_general": "The crystal is relaxed with density functional theory in a plane-wave PAW code, using PBE0, a hybrid functional with a quarter of exact exchange, with spin. DFT starts from a learned potential's guess (PET-MAD or PET-OMat) where that lies near the starting structure, and from the starting structure too where the guess goes far. A few collinear magnetic orders are tried wherever a moment survives, and the relaxation keeps the starting symmetry unless such an order lowers it. All this is at 0 K, for perfectly ordered crystals, without zero-point energy, spin–orbit coupling, a Hubbard U or long-range dispersion forces. Here r²SCAN relaxes each crystal first and searches its magnetic orders. PBE0 then relaxes it again on a coarser k-mesh, and its energy is corrected to the usual mesh by the change that r²SCAN shows between the two. In HSE06, where we tested it, that leaves an error of about 2 meV per atom in an insulator, and up to 20 in a metal. Where both functionals give a crystal no moments and a gap of over 0.15 eV, and r²SCAN shows that the coarser mesh displaces its structure, that is corrected in the same way.", "caveats": ["Elemental Ni's magnetic order and energy are in doubt, since its d orbitals have several states. In our tests in HSE06, a ferromagnet of lower symmetry lay 0.05 eV per atom below the cubic one that was compared."]}, "notes": ["PBE0 began from r²SCAN's result, and ran on a coarser k-mesh. Its energy is corrected to the usual mesh by the change that r²SCAN shows between the two, which in a metal leaves it uncertain by 5 to 20 meV per atom.", "Elemental Ni's magnetic order and energy are in doubt, since its d orbitals have several states. In our tests in HSE06, a ferromagnet of lower symmetry lay 0.05 eV per atom below the cubic one that was compared."], "values": {"volume_Å3_per_atom": 15.64, "density_g_per_cm3": 5.5, "formation_energy_eV_per_atom": -0.462, "band_gap_eV": 0.0, "magnetic_order": "none"}, "structure": {"cell": {"a": 3.151}, "sites": [["Sc", "1a", 0, 0, 0], ["Ni", "1b", 0.5, 0.5, 0.5]], "relaxed_in": "PBE0", "starting_structure": "a measured one from the Crystallography Open Database", "before_relaxation": {"space_group": "Pm-3m", "cell": {"a": 3.171}, "sites": [["Sc", "1a", 0, 0, 0], ["Ni", "1b", 0.5, 0.5, 0.5]]}}, "measured": ["Measured at an unlisted temperature: a = 3.171 Å (Transactions of the Metallurgical Society of AIME 224, 1082, 1962; COD 1523178). The relaxed volume is 1.9% smaller."], "notes_on_the_results": {"notes": ["Relaxed ScNi: space group Pm-3m, 2 atoms in the primitive cell, 15.64 Å³ per atom, 5.50 g/cm³", "Neighbours: Sc has 8 Ni at 2.73 Å and 6 Sc at 3.15 Å. Ni has 8 Sc at 2.73 Å and 6 Ni at 3.15 Å.", "Formation energy: −0.462 eV per atom, from hcp Sc (space group P6_3/mmc, ferromagnetic in the lowest state that our search found in PBE0, unlike the real metal) and fcc Ni (space group Fm-3m, antiferromagnetic in the lowest state that our search found in PBE0, unlike the real metal).", "Magnetism: no moments. No lower state with moments came from a search in r²SCAN, or from a start with high spins in PBE0.", "r²SCAN had relaxed the crystal to 15.57 Å³ per atom.", "Band gap (PBE0): none, so it is a metal."]}, "run_times": {"this_calculation": ["r²SCAN single point, 11 runs: from 1 s (2 atoms, 2,048 k-points, light settings) to 31 s (4 atoms, 1,024 k-points, spin-polarised, light settings) on 4 vCPUs, summing to 1.7 min.", "r²SCAN relaxation, 3 runs (2 atoms, 4 steps): from 14 s to 54 s (both of those: 2,916 k-points, spin-polarised) on 4 vCPUs, summing to 89 s.", "PBE0 single point, 3 runs (2 atoms, 1,372 k-points): from 31 s to 81 s (spin-polarised) on 16 vCPUs (Intel Xeon), summing to 3.1 min.", "PBE0 relaxation (2 atoms, 1,372 k-points, 4 steps): 81 s on 16 vCPUs (AMD EPYC).", "Together these used 85 vCPU-minutes."]}}